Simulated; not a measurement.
{"material": "amorphous Zr₅₈Al₃₇Ti₅ oxide", "nominal_atomic_percent": {"Al": 13.14, "O": 64.48, "Ti": 1.78, "Zr": 20.6}, "how_its_cells_were_made": "The learned potential PET-MAD-S 1.6 cooled 6 melts of about 100 atoms (starting temperature 3400 to 3900 K) at 74 to 87 K/ps, with its pressure corrected to DFT's, to 45% of their starting temperature, and then to 300 K in a few ps. VASP, in r²SCAN+rVV10 without spin, then relaxed each glass's atoms and volume at 0 K. Springs kept the hot anions from pairing. So fast a quench leaves more disorder than a real glass has, and the composition may really crystallise or unmix.", "cell": "Number 5 of 6. One cell's values scatter about the glass's.", "atoms_in_the_cell": {"Al": 14, "O": 67, "Ti": 2, "Zr": 21}, "structure": {"method": "A learned potential's quench, last relaxed in r²SCAN+rVV10 by our DFT code.", "cubic_cell_side_angstrom": 10.715, "positions_angstrom": {"Al": [[0.06, 1.6, 3.42], [8.09, 8.24, 8.11], [0.46, 3.97, 7.15], [7.87, 4.92, 1.46], [9.06, 7.59, 0.66], [4.98, 4.39, 9.09], [7.01, 7.53, 5.08], [7.83, 1.76, 3.18], [7.42, 3.19, 10.21], [0.52, 7.2, 2.94], [5.46, 9.21, 7.49], [5.82, 1.88, 1.57], [3.77, 3.36, 7.04], [10.0, 2.21, 8.91]], "O": [[7.36, 0.71, 1.79], [9.71, 7.79, 2.35], [10.71, 3.89, 10.23], [0.8, 5.47, 8.05], [8.28, 4.74, 10.38], [1.72, 0.59, 2.52], [3.68, 3.13, 8.88], [9.3, 2.66, 3.49], [8.79, 9.4, 0.71], [8.62, 7.48, 9.65], [5.88, 1.29, 10.49], [7.68, 4.09, 5.54], [9.41, 3.89, 8.0], [9.71, 9.12, 4.71], [5.32, 5.8, 2.62], [7.08, 1.18, 6.42], [4.34, 5.16, 7.67], [6.85, 8.18, 6.75], [2.87, 6.44, 5.23], [8.36, 1.79, 9.69], [2.6, 1.08, 10.61], [0.14, 1.26, 10.17], [3.9, 7.14, 1.06], [1.43, 10.65, 7.28], [3.49, 1.67, 6.51], [9.32, 9.26, 7.27], [7.55, 6.72, 1.26], [1.48, 2.67, 3.99], [9.38, 1.58, 7.32], [5.11, 10.03, 5.94], [4.0, 7.99, 7.03], [1.59, 5.77, 2.44], [9.09, 6.7, 7.45], [4.37, 3.03, 1.31], [4.13, 9.89, 8.64], [4.49, 8.41, 3.42], [8.53, 6.66, 4.96], [8.07, 0.34, 4.23], [2.97, 9.46, 0.73], [5.58, 6.5, 5.1], [1.52, 3.11, 1.43], [7.06, 8.43, 3.48], [10.66, 4.15, 5.49], [5.88, 9.33, 0.57], [2.72, 7.29, 9.16], [2.53, 9.33, 4.84], [2.28, 5.1, 0.03], [7.07, 3.23, 1.22], [9.69, 4.91, 2.13], [5.23, 5.12, 10.59], [10.11, 0.35, 2.25], [0.3, 6.4, 4.5], [4.44, 0.6, 1.89], [6.49, 3.53, 8.71], [6.1, 2.24, 3.55], [3.63, 0.82, 4.14], [0.98, 9.11, 10.0], [0.96, 2.63, 8.18], [7.42, 4.76, 3.2], [2.29, 4.2, 6.42], [1.51, 8.46, 2.29], [10.68, 6.55, 0.21], [5.28, 3.3, 6.02], [3.64, 4.07, 3.63], [0.08, 0.8, 5.02], [1.26, 7.87, 6.98], [6.9, 9.59, 8.76]], "Ti": [[0.51, 4.69, 1.06], [3.86, 7.98, 5.17]], "Zr": [[2.08, 7.45, 0.33], [5.27, 1.23, 5.38], [2.65, 6.23, 7.4], [10.15, 7.65, 6.04], [5.84, 7.67, 1.88], [4.35, 10.63, 10.53], [8.75, 9.6, 2.9], [0.85, 10.66, 0.67], [7.68, 2.96, 7.12], [2.15, 9.16, 8.29], [5.76, 4.63, 4.34], [9.07, 0.12, 6.01], [9.15, 4.85, 4.26], [3.07, 2.2, 2.62], [9.67, 5.7, 9.15], [3.15, 9.79, 2.81], [1.79, 4.74, 4.45], [7.5, 10.63, 10.47], [1.95, 2.87, 9.96], [3.94, 5.06, 1.37], [2.03, 0.59, 5.57]]}}, "density": {"method": "The volume that VASP's r²SCAN+rVV10 gave after the learned potential's quench.", "known_error": "It was 4% from the measured density (root mean square) in 45 oxide glasses and dense films.", "g_per_cm3": 4.67}, "thermal_conductivity": {"method": "Calculated by the harmonic theory of Allen and Feldman, in r²SCAN+rVV10 without spin, by our plane-wave PAW DFT code. That relaxed the cell's atoms again at its volume, to 0.003 eV/Å, and found its force constants by perturbation theory, at 500 eV and Γ. They were interpolated to 4×4×4 wavevectors, with the long-ranged forces of the Born charges. A mode's diffusivity sums its couplings to the others by the heat flux, and we gave that sum's delta function a Gaussian's standard deviation of 1.2 meV, which is four spacings of the lower half of the modes. The modes have Bose–Einstein statistics, and the structure is frozen at every temperature. Anharmonicity, the long free paths of sound waves, any electrons' heat and a film's interfaces are left out.", "known_error": "It usually reads low, and it failed its check on films. For about 55 bulk oxide glasses at room temperature, it gave a median 0.8 of the measured value, and 0.65 to 1.1 for eight in ten. About a quarter of those were measured as diffusivities, which we multiplied by our own heat capacities. For 19 oxide and nitride films the median was 0.8 too, but that range was 0.5 to 1.6, and it predicted the changes between one laboratory's films no better than assuming none. In–Zn and In–Ga–Zn oxides read 0.45 to 0.75, and no oxide of Hf or Zr could be checked. Other temperatures are nearly unchecked, and the cold values can be much lower still, as Si₃N₄'s was at 100 K.", "at_300_k_w_per_m_k": 1.11, "along_x_y_and_z_at_300_k_w_per_m_k": [1.15, 1.09, 1.09], "by_temperature_w_per_m_k": {"100 K": 0.482, "150 K": 0.715, "200 K": 0.891, "250 K": 1.02, "300 K": 1.11, "400 K": 1.23, "500 K": 1.29, "600 K": 1.33}}, "dielectric_response": {"method": "Perturbation theory in r²SCAN+rVV10 by our DFT code, on a shifted 2×2×2 mesh, with the ions' part from the harmonic modes at Γ. One soft mode can dominate that part in a cell.", "known_error": "These weren't themselves checked against measurements. In 356 oxide cells both constants were a median 2% above those of a method in VASP, whose static constant erred by about 25% against measured oxides. That one was 1.6 to 1.8 times too high for five of nine films with much La or Zr, and only 0.4 to 0.6 of the four highest measured constants, those of Nb₂O₅, SrTa₂O₆, LaLuO₃ and a bismuth borate.", "electronic_dielectric_constant": 4.13, "static_dielectric_constant": 22.1, "mean_born_charges_e": {"Al": 3.09, "O": -2.36, "Ti": 4.79, "Zr": 5.0}}, "run_times": ["r²SCAN+rVV10 relaxation, perturbation theory with a field and Allen–Feldman sums in our DFT code (104 atoms): 487 s on 16 vCPUs (AMD EPYC)."]}